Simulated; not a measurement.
{"formula": "CeMnAsO", "space_group": "P4/nmm", "property": "magnetic ordering temperature, exchange couplings and magnons", "method": {"name": "r²SCAN fit to collinear orders' energies, with a classical Monte Carlo", "program": "The DFT code and UppASD 6.0.2", "known_error": "On insulators in our tests, it came within a quarter of the measured ordering temperature for 8 of 17, and was mostly too high."}, "notes": ["These values belong to the calculated collinear order, which may well not be the real one, and another order would have others.", "The couplings are from the energies of collinear orders, with the relaxed crystal held. 21 runs were made, in cells of up to 16 atoms. The k-meshes have 64 to 128 points. The order's distortion, which is averaged out of the structure, is left out of these runs too. It lowers the calculated order, so the model can understate that order's stability and its ordering temperature.", "The Curie–Weiss temperature is much rougher than an ordering temperature, and can have the wrong sign where couplings compete.", "For Cr, Mn, Fe and Ni, r²SCAN's couplings are about 1.2 to 2.2 times too strong (judging by Alaei et al., arXiv:2504.15764). Classical spins order too low, which partly hides that in the temperature.", "The remaining notes are on the crystal's structure and ground state.", "r²SCAN leaves the 4f electron of trivalent Ce at the Fermi level, which can make an insulator a metal. A partly filled 4f shell has several states in r²SCAN, and a calculation can end in one that is up to 0.1 eV per atom above the lowest.", "Beside the open 4f shell of trivalent Ce, Eu or Yb, the gap in r²SCAN usually opens at the 4f levels, and was 4 to 8 times too narrow in our tests on five oxides.", "r²SCAN can choose the wrong magnetic order, or give one to a crystal that really has none."], "caution": "Some of these results are doubtful; see the notes after them.", "values": {"neel_temperature_K": null}, "structure": {"origin_choice": 2, "cell": {"a": 4.082, "c": 8.903}, "sites": [["Ce", "2c", 0.25, 0.25, 0.3672], ["Mn", "2a", 0.75, 0.25, 0], ["As", "2c", 0.25, 0.25, 0.8307], ["O", "2b", 0.75, 0.25, 0.5]], "relaxed_in": "r²SCAN", "starting_structure": "a calculated one from the Materials Project"}, "measured": ["The measured magnetic order of its Ce atoms is antiferromagnetic, C-type for Mn, with Ce's moments ordered too, at 2 K, by neutron diffraction, on a powder (Zhang et al., arXiv:1411.3380, 2014).", "The measured Néel temperature of its Mn atoms is 347 K, by neutron diffraction, on a powder (Zhang et al., arXiv:1411.3380, 2014).", "A real order can be non-collinear, or repeat over a longer distance than any of the few arrangements that are calculated."], "ground_state": {"method": "r²SCAN", "program": "dft", "energy_above_hull_meV_per_atom": 0, "magnetic_order": "antiferromagnetic"}, "notes_on_the_results": {"notes": ["Because of the f moments of Ce, none of the figures below is given as a value.", "They are fitted to E = −Σ J e·e over pairs of unit vectors, so a positive J favours parallel spins. There are 11 couplings, out to 7.3 Å, which take in those of longer bonds. Of the couplings, 4 are too small to tell from none, and taken as none. The fit has no separate term for 3 bonds within that reach. The fit misses the energies by 3.3 meV per spin, where those energies span 300 meV per spin. With only 7 of the couplings it misses by 4.8, so the others may be standing in for something else, and the results are rough. The spins are Ce 0.8 and Mn 4.2 μB, by the orders' net moments. Spin–orbit coupling is left out, and the functional describes the f moments of Ce badly, so what follows may be far from the truth.", "The chief couplings in meV, each with the first atom's number of such neighbours and how their spins lie: Mn–Mn −131.2 (4 at 2.89 Å, opposed), −47.0 (4 at 4.08 Å, parallel); Ce–Mn +4.9 (4 at 3.85 Å, half opposed), +5.9 (8 at 5.61 Å, half opposed); Ce–Ce +4.0 (4 at 4.08 Å, parallel), −5.0 (4 at 5.77 Å, parallel), +4.0 (4 at 7.15 Å, opposed).", "All of one atom's couplings add up to: Ce −19.9, Mn +337 meV. In such a sum each counts as positive where it favours this order. In the model, parallel spins lie 221 meV per spin above this order, with the structure held.", "Cooled in UppASD, the model ends in a spiral or canted state, 11 meV per spin below this order. That gain is 11.8% of the cooled state's energy. In that state the Ce–Mn pairs at 5.61 Å that are parallel in this order have a mean cosine of 0.00, and the Ce–Mn pairs at 5.61 Å that are opposed in this order have a mean cosine of 0.00.", "In a classical Monte Carlo (UppASD) the cooled state orders at 317 K, against 1300 K in mean field. That state isn't the collinear order that was calculated. In one direction its order has next to no stiffness, since its layers or chains are hardly coupled or since couplings cancel, and a lone layer or chain of such spins never quite orders. So the Monte Carlo's figure is only an estimate: the temperature at which the order spreads across the finite sample that was simulated, or across one of its layers. Whether and where the real crystal orders would depend on its anisotropy and on quantum fluctuations, which are left out. The Curie–Weiss temperature is −2560 K.", "With the same couplings, quantum spins that all had one S would have mean-field and Curie–Weiss temperatures (S + 1)/S times as large as these classical ones. But the model's moments differ in size, and if the real spins do too, no such factor holds.", "The remaining notes are on the crystal's structure and ground state.", "In its magnetic order, a distortion shifts atoms by up to 0.02 Å, which is averaged out in the structure that is given."]}, "run_times": {"this_property": ["r²SCAN single point, 14 runs (spin-polarised): from 63 s (8 atoms, 128 k-points) to 8.2 min (16 atoms, 64 k-points) on 4 vCPUs (AMD EPYC), summing to 40 min.", "r²SCAN single point, 7 runs (16 atoms, spin-polarised): from 36 s (64 k-points) to 7.9 min (72 k-points) on 16 vCPUs (AMD EPYC), summing to 16 min.", "UppASD, classical Heisenberg Monte Carlo temperature scan with the model's ground state (4 spins and 44 couplings per cell, supercells of some thousands of spins): 44 s on 16 vCPUs (Intel Xeon).", "Together these used 7.3 vCPU-hours."]}}